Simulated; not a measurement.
{"formula": "KSr2NpBr8", "space_group": "P2/m", "property": "refractive index and optical absorption", "method": {"name": "r²SCAN+rVV10 by independent particles, moved to HSE06's gap, without excitons, local fields, phonons or spin–orbit coupling", "program": "dft", "known_error": "We have no test on magnets, and in our tests on 54 other crystals with direct gaps over 1.2 eV, it missed the refractive index measured below the gap by 3% on average."}, "notes": ["In a magnet one shift for all transitions is crude, and those within an ion's own shell, which colour many such crystals, are missing. With Np, spin–orbit coupling could lower the edge by anything from almost nothing to about 1.2 eV, and no value from this spectrum is corrected for that. If p, d or f levels of Np form a band edge, spin–orbit coupling mixes them, which can brighten a weak or forbidden transition, though not one that parity forbids, and can shrink the spread between polarisations. r²SCAN+rVV10 misplaces the f levels of Np, so the transitions from or to them are unreliable.", "Spin–orbit coupling, which is left out, splits a partly filled f shell, and may change the gap and this spectrum markedly.", "The onsets share the error of HSE06's gap. We have no test on such magnets, and in our tests on four magnetic dioxides of actinides HSE06 missed the measured gap by 0.3 eV on average.", "The remaining notes are on the crystal's structure and ground state.", "A partly filled 5f shell has several states in r²SCAN, and a calculation can end in one that is up to 0.1 eV per atom above the lowest, with another gap and another ranking of the magnetic orders.", "The ground state's moments on neptunium are the spins alone, without the orbital moments that spin–orbit coupling brings. The real moments on neptunium, and their order, may be quite different, or they may vanish.", "r²SCAN puts the filled 5f levels of neptunium too high and the empty ones too low, so the real gap may be much wider than r²SCAN's, as it was by 1.5 to 2 eV in our tests of three dioxides.", "With spin–orbit coupling a gap in r²SCAN+rVV10 is usually too narrow, so it needn't be nearer the real one than the gap without.", "r²SCAN+rVV10 can choose the wrong magnetic order, or give one to a crystal that really has none."], "caution": "The crystal's structure or ground state is in some doubt; see the notes after the results.", "values": {"refractive_index_at_long_wavelengths": 1.69, "electronic_permittivity": 2.86, "refractive_index_at_589_nm": 1.72, "refractive_index_at_589_nm_by_polarisation": {"nearly perpendicular to the ab plane": 1.7, "along b": 1.72, "at 9° from a": 1.73}, "birefringence_at_long_wavelengths": 0.026, "birefringence_at_589_nm": 0.03, "abbe_number": 39, "onset_of_direct_absorption_at_1_per_μm_eV": 5.01, "onset_above_band_gap_eV": 1.23, "onset_of_direct_absorption_at_10_per_μm_eV": 5.19, "direct_absorption_at_589_nm_per_μm": 0, "efficiency_of_an_ideal_solar_cell_0.5_μm_thick_by_direct_absorption_percent": 0.0}, "structure": {"cell": {"a": 6.89, "b": 9.252, "c": 7.001, "beta": 90.14}, "sites": [["K", "1a", 0, 0, 0], ["Sr", "2l", 0.5, 0.2458, 0.5], ["Np", "1b", 0, 0.5, 0], ["Br", "2m", 0.2535, 0, 0.3702], ["Br", "2n", 0.2458, 0.5, 0.3452], ["Br", "4o", 0.252, 0.2768, 0.8572]], "relaxed_in": "r²SCAN+rVV10", "starting_structure": "a calculated one from the Alexandria database"}, "ground_state": {"method": "r²SCAN+rVV10", "program": "dft", "energy_above_hull_meV_per_atom": 81, "magnetic_order": "ferromagnetic", "kind_of_order_is_decided_in_this_method": false}, "notes_on_the_results": {"notes": ["Every transition is moved up by 1.88 eV, which makes the least direct gap 3.79 eV, as in HSE06. That is also its band gap, to within 0.02 eV.", "The transition across r²SCAN+rVV10's least direct gap, at Γ, is forbidden or nearly so: its Kane energy 2|p|²/m is under 0.01 eV. No transition at that point up to 3.0 eV higher has a mean Kane energy of 1 eV.", "Direct absorption that is under 1 per μm, but can still matter in a thick piece, begins at the least direct gap of 3.79 eV.", "Some polarisation reaches 1 per μm at 4.98 eV, and at 5.16 eV all of them do, a spread of 0.17 eV. The first polarisation lies at 6° from a and the last along b, 90° apart.", "Up to 11 eV, the mean ε₂, smoothed by 0.1 eV, has peaks of 1.2 at 5.3 eV and 4.4 at 9.5 eV.", "The remaining notes are on the crystal's structure and ground state.", "The magnetic order is undecided, since the lowest states are too close to rank with confidence."]}, "run_times": {"this_property": ["HSE06 single point with band energies (12 atoms, 3×3×3 k-mesh, bands at 7 k-points, spin-polarised): 9.4 min on 16 vCPUs (Intel Xeon).", "HSE06 single point with band energies (12 atoms, 3×3×3 k-mesh, bands at 7 k-points, spin-polarised): 6.3 min on 32 vCPUs (Intel Xeon).", "PBEsol+U single point, 3 runs (12 atoms, 8 k-points, spin-polarised): 15 to 60 s each on 4 vCPUs (Intel Xeon), summing to 2.0 min.", "PBEsol+U search for the lowest filling of the orbitals (12 atoms, 8 k-points, spin-polarised, light settings): 2.8 min on 4 vCPUs (Intel Xeon).", "r²SCAN+rVV10 single point with independent-particle optics, 2 runs (12 atoms, 96 k-points, spin-polarised): 2.0 min (1 k-point for the optics, 48 empty bands) and 9.2 min (98 empty bands, k·p interpolation between the k-points) on 16 vCPUs (Intel Xeon).", "Together these used 9.2 vCPU-hours."]}}